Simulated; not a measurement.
{"fragment": "CCCHCHCHCC", "formula": "C7H3", "face": "Rh(100)", "about": "Part of a network of reactions for the thermal atomic layer deposition of Rh on itself. The slab was cut from the crystal at rev-vdW-DF2's lattice (a = 3.811 Å), and is 7.6 Å thick, with its lowest 60% of atoms held. In rev-vdW-DF2 its surface energy is 14% above that of the lowest face that was tried, (111). In rev-vdW-DF2's tests of this slab with Cl, CO and an adatom, a finer k-mesh than the energies' moved an energy of adsorption by up to 0.01 eV (0.6%), a wider cell (where the site was the same) by 0.007 eV (0.4%), and more held layers by 0.02 eV (1.1%), where the percentages are of those energies' mean size.", "method": "Plane-wave PAW DFT. rev-vdW-DF2 made the structures and vibrations, from starts that learned potentials proposed, and r²SCAN+rVV10, optB88-vdW and RPBE are single points on those structures. optB88-vdW is close kin to rev-vdW-DF2, so their agreement shows little, and RPBE has no dispersion, so it binds large fragments too weakly. A star marks what is adsorbed. Each fragment is alone in its cell on a clean face, where a film that grows is crowded and rough. Energies are electronic, with no zero-point energy unless they say so. The slab is Rh80, with its lowest 48 atoms held, in a cell of 1.16 nm² by 25 Å, with a dipole correction. Its k-mesh is 2×2 shifted for structures and 3×3 for energies, which are extrapolated from a Gaussian smearing of 0.2 eV. Each energy had a search for lower electronic states. rev-vdW-DF2's also tested for a magnet, and the other methods have spin only where it found one. Free molecules and solids were relaxed in rev-vdW-DF2 too, in cells and meshes of their own, and each method has one cutoff for them and the slab. Atoms count as bonded within 1.22 times the sum of their covalent radii plus 0.1 Å, and hollows of different stacking aren't told apart. Wavenumbers are with the slab held still, so by the reduced mass the stretch of a bond to one of its atoms is too low, by up to about half where that atom is much the lighter.", "search": "The learned potential PET-MAD relaxed 112 starts, which were made by docking it at random sites. It then tried 96 changes to the lowest. Another learned potential relaxed 144 more starts. DFT relaxed 5 of the proposed structures.", "known_errors": ["Against 9 binding energies of H, O and small molecules on Ru, Rh and Ir, derived from measurements, the mean absolute error was 0.33 eV (29% of the mean size) in rev-vdW-DF2, 0.49 (43%) in r²SCAN+rVV10, 0.33 (29%) in optB88-vdW and 0.29 (25%) in RPBE. In rev-vdW-DF2, all of them were too strong. RPBE's error is mostly that of NH₃ and two alkanes, which it binds too weakly or not at all. In rev-vdW-DF2, 7 differences between them of over 0.2 eV (0.61 on average) were 25% off, and 100% had the right sign. So rev-vdW-DF2 missed our pass mark (0.2 eV and 25%, with differences under 50% off and 85% right in sign). Trends between faces are barely tested. No measured case had a halogen, a precursor or a large ligand, or was on Mo or a compound.", "A random 75 early fragments were searched again, about three times as hard and from another seed. In rev-vdW-DF2 that found a state over 0.1 eV lower (3% of a mean formation energy) in 6 of them, by at most 0.8 eV. The larger ones among them had had about 50 to 65 starts on PET-MAD, where later ones have 112."], "first_starts_that_became_something_else_on_PET-MAD": {"cyclo[C(C)CH(CC)CHCH]*": 3, "cyclo[CCCCCHCHCH]*": 3, "cyclo[CCCH(CC)CHCH]*": 1}, "formation_energy_eV": {"reaction": "7 CH4(g) → CCCHCHCHCC* + 12.5 H2(g)", "rev-vdW-DF2": 6.74, "r²SCAN+rVV10": 7.37, "optB88-vdW": 6.97, "RPBE": 9.28, "range": "2.54 eV, 33% of their mean size (0.63 eV without RPBE)", "signs": "agree"}, "in_rev-vdW-DF2": {"bonded": "C to 4 Rh (×2); C to 2 Rh (×2); C to 1 Rh (×3)", "bonds_to_the_slab_Å": {"C1–Rh(s)": [1.95, 1.98, 2.44, 2.5], "C2–Rh(s)": [2.04, 2.09], "C3–Rh(s)": [2.19], "C5–Rh(s)": [2.26], "C7–Rh(s)": [2.19], "C9–Rh(s)": [2.04, 2.09], "C10–Rh(s)": [1.95, 1.98, 2.44, 2.5]}, "own_bonds_Å": {"C1–C2": 1.38, "C2–C3": 1.42, "C3–C5": 1.46, "C5–C7": 1.46, "C7–C9": 1.42, "C9–C10": 1.38}, "bader_charge_e": -0.91, "bader_charges_e": {"C1": -0.26, "C2": -0.25, "C3": -0.02, "C5": -0.06, "C7": -0.02, "C9": -0.25, "C10": -0.26}, "work_function_eV": {"clean": 5.37, "with_it": 4.82}, "d_band_centre_of_the_bonded_atoms_when_clean_eV": -1.69, "largest_move_of_a_slab_atom_Å": 0.22, "wavenumbers_cm-1": "139 193 283 321 332 373 408 441 442 464 485 507 524 570 729 785 801 849 899 932 1051 1129 1247 1298 1336 1439 1453 3033 3042 3051", "poses_and_their_eV_above_it_on_the_structures_mesh": [["C to 4 Rh (×2); C to 2 Rh (×2); C to 1 Rh (×3)", 0.0], ["C to 4 Rh (×2); C to 2 Rh (×2)", 0.34], ["C to 4 Rh (×2); C to 2 Rh (×2); C to 1 Rh (×3)", 0.4], ["C to 4 Rh (×2); C to 2 Rh (×2)", 0.55]], "structure_Å": "C1 0.00 0.00 1.13; C2 -1.31 -0.02 1.57; C3 -2.29 -0.89 2.12; H4 -1.97 -1.73 2.75; C5 -3.71 -0.53 2.15; H6 -4.34 -1.16 2.78; C7 -4.07 0.89 2.12; H8 -4.91 1.21 2.75; C9 -3.20 1.87 1.57; C10 -3.18 3.18 1.13; Rh(s) -1.74 1.44 0.22; Rh(s) -1.77 -1.39 0.05; Rh(s) 0.95 1.41 0.11; Rh(s) 0.99 -1.33 0.10; Rh(s) -4.43 -1.25 0.13; Rh(s) -4.57 1.41 0.05; Rh(s) -1.77 4.13 0.11; Rh(s) -4.51 4.17 0.10"}, "run_times": ["a search for a fragment's poses with the learned potential PET-MAD (90 atoms): 996 s on 16 vCPUs (AMD EPYC).", "relaxations with a learned potential, and not DFT (90 atoms): 25 s on one shared H100.", "rev-vdW-DF2 relaxation of a slab, 6 runs (80 to 90 atoms): 67 to 885 s each on 16 vCPUs (AMD EPYC, Intel Xeon).", "rev-vdW-DF2 single point on a slab, with a search for lower electronic states, 3 runs (80 to 90 atoms): 36 to 536 s each on 16 vCPUs (AMD EPYC).", "r²SCAN+rVV10 single point on a slab, with a search for lower electronic states, 2 runs (80 to 90 atoms): 157 to 303 s each on 16 vCPUs (AMD EPYC, Intel Xeon).", "optB88-vdW single point on a slab, with a search for lower electronic states, 2 runs (80 to 90 atoms): 98 to 129 s each on 16 vCPUs (AMD EPYC, Intel Xeon).", "RPBE single point on a slab, with a search for lower electronic states, 2 runs (80 to 90 atoms): 67 to 153 s each on 16 vCPUs (Intel Xeon).", "rev-vdW-DF2 force constants of an adsorbate by finite differences in the DFT code, 2 runs (90 atoms): 617 to 693 s each on 16 vCPUs (AMD EPYC)."]}